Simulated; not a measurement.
{"material": "amorphous SiO₂/largely crystalline HfO₂ with an oxide layer of Pm, at 10.9×10¹⁴ cations/cm²", "family": "thinner and thicker dipole layers between amorphous silica and largely crystalline hafnia", "design": {"dopant": "Pm", "codopant": null, "share": 50, "cations": 12}, "added_cations_1e14_per_cm2": {"Pm": 10.88}, "method": "Learned potentials made this structure. NEP89 quenched the two films, and PET-MAD relaxed them, and then, with every mass set to 25 u, melted the middle of the stack at 5000 K, held it at 3200 K for 4.5 ps, cooled it to 1400 K in 9 ps and then to 100 K, and relaxed it. r²SCAN in our DFT code at 500 eV (PAW, Γ point, dipole correction) then relaxed it for up to 12 steps, towards 0.12 eV/Å. Atoms tagged 0 stayed where the potentials put them, and those tagged 2 moved as one body. The undoped stacks' and crystalline oxides' values were calculated beforehand in our DFT code, with the same PAW files. A threshold shift is the vacuum step of a blank, which is the same stack with a layer of HfO₂, less this stack's. The learned potential is poor for open 4f shells, so it melted La in place of Pm, and only the DFT relaxation tells the two apart. There Pm is trivalent, with its 4f electrons held in the core, so their levels are left out of the gap. The blank's layer has as many cations as this one. What HSE06 adds to the blank is taken from a blank with eight. No cell was tested for whether bonds still join the silica to the hafnia.", "check_against_measurements": "At this dose the method failed its check. With La, Al and Y, mean shifts from the blank were 0.37 V off, where predicting no shift gives 0.29, though the three came out in the measured order. From the stack with no layer, which wasn't the check's zero, they were 0.20 V off. The measured values were interpolated or scaled from other doses, and the other elements and quantities are unchecked at this one. No measured shift was compared for Pm.", "limits": "There is no silicon channel, gate metal or fixed charge, and the layer was put at the interface by hand. The potentials have no explicit long-range electrostatics. PET-MAD's energies favour large dipoles more than r²SCAN's do, so it probably exaggerates differences between layers. The slab's free faces can set its gap. The melt's height is fixed by an assumed volume for each oxide, which the added thickness mostly repeats.", "note": "This is one small glass. Its step scatters from glass to glass by 0.6 to 1.2 V, depending on the layer, so only the mean of many is a prediction. A state's shares are as our DFT code divides it among the atoms, and another division would give other shares.", "caution": "Some of these results are doubtful; see the notes after them.", "zero_of_the_shifts": "The blank only adds HfO₂ to HfO₂, which should shift nothing, yet its vacuum step lies 0.41 ± 0.05 V from that of the stack with no layer, for an unknown cause. So the zero of these shifts is unsure by about that much, and those from the blank were mostly more negative than the measured ones.", "threshold_shift_of_all_cells_V": {"mean": -0.833, "standard_error": 0.078, "cells": 128, "mean_from_the_stack_with_no_layer": -0.423}, "r2SCAN": {"vacuum_step_hafnia_less_silica_eV": -0.388, "slab_gap_eV": 3.721, "highest_filled_state_shares": {"O": 0.94, "Si": 0.0, "Hf": 0.01, "Pm": 0.05}, "lowest_empty_state_shares": {"O": 0.67, "Si": 0.21, "Hf": 0.0, "Pm": 0.12}, "threshold_shift_V": -1.535, "largest_force_left_eV_per_angstrom": 0.082, "dopants": {"Pm": {"effective_coordination_number": 5.45, "oxygen_bond_angstrom": 2.378, "share_of_its_oxygens_on_Si": 0.49, "share_of_its_oxygens_on_Hf": 0.44}}, "Si_O_Si_bridges": 40, "oxygens_on_one_Si": 16, "O_O_bonds": 0}, "structure_from_the_learned_potentials": {"cell_angstrom": [10.5, 10.5, 31.0], "elements": "O O O O O O Si O Si Si Si O O O O O Si Si Si O O O O O O Si Si Si O O O Si O O O O Si O O O O Si O O O O Si Si O O Si Si O O Si O O O O O Si Si Si Si O O O Si O O O Si O O Hf O O Hf Hf Hf O O O Hf O O O O Hf O O O Hf O O Hf O O O O Hf O Hf O O Hf O O O O O O Hf Hf Hf O Hf Hf O O O Hf Hf O Hf O O O Hf O Hf O O O O O O O O Hf Hf O O Hf Pm Pm Pm O O Pm Pm O Pm O O O O Pm O O O Pm O O Pm O Pm Pm O Pm O O O O", "tags": "010001100100101110101101100111011110100001101111011100001100000110101010222211121121122122122121222111221222211122111111122211121211212121222211111111111111111111111111111111", "positions_angstrom": [[2.609, 7.785, 8.337], [8.894, 4.785, 10.898], [5.663, 5.964, 8.554], [4.306, 8.141, 6.388], [8.296, 1.01, 6.225], [8.712, 6.833, 12.455], [10.167, 9.861, 15.41], [8.242, 5.737, 7.549], [5.286, 4.387, 8.488], [2.298, 4.413, 16.02], [10.488, 8.053, 6.502], [6.395, 3.799, 7.478], [4.91, 4.012, 12.686], [2.153, 3.563, 5.768], [5.32, 3.9, 10.041], [1.924, 1.589, 8.57], [6.147, 3.063, 13.409], [8.825, 5.439, 6.062], [1.28, 8.127, 9.181], [3.838, 4.085, 7.826], [4.325, 0.583, 10.373], [3.907, 5.932, 10.995], [0.274, 1.742, 6.058], [3.894, 0.845, 18.352], [2.636, 0.21, 12.431], [6.728, 1.001, 6.555], [0.624, 3.317, 6.303], [3.915, 10.071, 11.63], [7.806, 6.955, 9.807], [1.158, 9.71, 9.636], [6.477, 1.127, 8.183], [5.619, 0.289, 9.342], [0.9, 3.708, 16.638], [6.802, 0.062, 10.461], [5.722, 2.434, 14.798], [6.797, 8.0, 7.573], [1.3, 3.017, 9.213], [1.538, 8.068, 5.985], [9.853, 0.628, 8.253], [2.889, 5.972, 6.313], [6.051, 10.086, 6.132], [2.883, 7.124, 11.459], [0.222, 1.92, 10.154], [4.785, 4.361, 5.409], [2.872, 9.083, 14.565], [6.295, 2.005, 12.109], [2.047, 10.308, 14.02], [0.694, 0.674, 9.161], [9.567, 6.902, 5.765], [1.965, 3.814, 10.392], [6.587, 0.372, 12.073], [8.001, 6.126, 11.212], [9.976, 4.324, 5.733], [4.895, 9.647, 8.453], [7.15, 6.618, 8.366], [6.222, 2.207, 5.572], [2.464, 5.96, 16.464], [1.475, 7.223, 10.524], [7.487, 4.775, 5.299], [0.604, 3.731, 7.857], [3.409, 4.463, 6.292], [5.507, 8.925, 7.135], [6.265, 3.812, 5.858], [5.128, 4.933, 11.323], [2.104, 1.303, 14.673], [0.049, 7.833, 8.154], [9.243, 8.525, 15.562], [2.859, 7.511, 6.753], [3.427, 3.45, 16.707], [9.984, 9.557, 6.154], [7.637, 3.713, 13.475], [9.77, 0.587, 6.646], [8.833, 3.629, 23.686], [1.84, 8.88, 23.693], [7.084, 10.294, 24.172], [3.584, 1.234, 25.701], [0.08, 10.134, 22.04], [5.076, 9.561, 17.929], [1.886, 3.535, 21.472], [5.335, 2.381, 25.274], [1.511, 4.798, 19.888], [6.686, 0.644, 18.072], [3.589, 8.926, 25.652], [1.777, 8.763, 21.486], [8.661, 7.242, 20.393], [1.837, 6.158, 23.884], [7.086, 6.485, 25.696], [0.045, 4.881, 22.046], [7.085, 5.044, 24.17], [1.836, 3.631, 23.689], [9.052, 4.56, 19.89], [5.338, 3.627, 23.688], [3.585, 10.293, 24.175], [5.724, 7.114, 20.456], [8.835, 8.878, 23.69], [5.248, 3.66, 21.437], [0.087, 6.485, 25.698], [5.334, 0.907, 23.886], [7.086, 1.236, 25.696], [9.036, 10.037, 19.936], [8.901, 3.547, 21.617], [6.371, 7.846, 14.55], [8.834, 2.382, 25.271], [3.587, 3.676, 25.646], [10.132, 6.088, 18.185], [1.838, 7.63, 25.276], [1.836, 0.908, 23.885], [0.085, 1.236, 25.698], [3.587, 6.483, 25.696], [10.357, 2.007, 18.525], [0.179, 2.378, 21.709], [3.595, 4.872, 21.89], [0.086, 10.295, 24.174], [3.586, 5.044, 24.17], [8.995, 8.815, 21.562], [3.622, 8.109, 17.845], [3.637, 0.928, 20.423], [9.983, 3.99, 18.146], [7.078, 4.45, 22.006], [3.562, 10.083, 22.03], [2.032, 2.142, 19.909], [5.336, 7.63, 25.272], [1.836, 2.381, 25.274], [0.085, 8.926, 25.649], [5.172, 8.597, 21.601], [1.427, 7.515, 19.724], [7.101, 9.724, 21.887], [8.836, 0.905, 23.884], [10.469, 6.192, 20.377], [5.334, 8.879, 23.687], [7.115, 0.526, 19.977], [3.412, 7.605, 21.51], [5.336, 6.156, 23.881], [6.579, 8.236, 17.704], [7.083, 8.927, 25.646], [4.993, 9.833, 15.999], [7.086, 3.678, 25.648], [3.582, 2.398, 21.821], [0.083, 3.678, 25.645], [0.085, 5.046, 24.171], [8.836, 7.63, 25.275], [8.836, 6.157, 23.884], [0.158, 7.589, 21.899], [0.088, 0.985, 20.271], [7.097, 9.944, 15.252], [1.142, 7.722, 17.409], [0.275, 5.695, 12.728], [5.288, 4.441, 19.537], [5.651, 1.841, 20.586], [7.908, 6.348, 15.112], [5.737, 3.235, 17.147], [0.053, 3.118, 12.783], [4.283, 7.549, 15.408], [5.229, 9.853, 20.038], [2.373, 6.786, 12.913], [0.787, 9.904, 16.608], [6.18, 5.401, 16.623], [3.572, 6.176, 19.656], [3.632, 8.552, 11.2], [2.183, 4.243, 14.405], [8.41, 1.911, 20.638], [2.003, 1.44, 17.3], [9.238, 0.69, 15.511], [9.889, 5.295, 14.669], [2.414, 2.797, 12.733], [6.471, 5.734, 11.626], [8.781, 2.644, 11.456], [9.618, 2.969, 14.975], [5.242, 10.104, 12.589], [7.134, 6.331, 18.829], [7.865, 0.19, 12.97], [0.466, 9.894, 13.958], [1.76, 10.201, 20.035], [8.476, 3.78, 16.963]]}, "structure_after_r2SCAN": {"cell_angstrom": [10.5, 10.5, 31.0], "elements": "O O O O O O Si O Si Si Si O O O O O Si Si Si O O O O O O Si Si Si O O O Si O O O O Si O O O O Si O O O O Si Si O O Si Si O O Si O O O O O Si Si Si Si O O O Si O O O Si O O Hf O O Hf Hf Hf O O O Hf O O O O Hf O O O Hf O O Hf O O O O Hf O Hf O O Hf O O O O O O Hf Hf Hf O Hf Hf O O O Hf Hf O Hf O O O Hf O Hf O O O O O O O O Hf Hf O O Hf Pm Pm Pm O O Pm Pm O Pm O O O O Pm O O O Pm O O Pm O Pm Pm O Pm O O O O", "tags": "010001100100101110101101100111011110100001101111011100001100000110101010222211121121122122122121222111221222211122111111122211121211212121222211111111111111111111111111111111", "positions_angstrom": [[2.609, 7.785, 8.337], [8.876, 4.843, 10.831], [5.663, 5.964, 8.554], [4.306, 8.141, 6.388], [8.296, 1.01, 6.225], [8.715, 6.946, 12.368], [10.064, 10.407, 15.157], [8.242, 5.737, 7.549], [5.286, 4.387, 8.488], [2.267, 4.885, 15.541], [10.488, 8.053, 6.502], [6.395, 3.799, 7.478], [4.882, 4.033, 12.625], [2.153, 3.563, 5.768], [5.276, 3.944, 10.04], [1.912, 1.594, 8.573], [6.161, 3.118, 13.253], [8.825, 5.439, 6.062], [1.276, 8.146, 9.169], [3.838, 4.085, 7.826], [4.308, 0.671, 10.286], [3.858, 6.01, 11.044], [0.274, 1.742, 6.058], [3.698, 1.421, 17.77], [2.648, 0.308, 12.366], [6.728, 1.001, 6.555], [0.624, 3.317, 6.303], [3.901, 10.169, 11.546], [7.805, 7.006, 9.777], [1.149, 9.723, 9.63], [6.477, 1.127, 8.183], [5.614, 0.297, 9.325], [0.873, 4.206, 16.181], [6.794, 0.019, 10.413], [5.892, 2.61, 14.726], [6.797, 8.0, 7.573], [1.296, 3.02, 9.209], [1.538, 8.068, 5.985], [9.853, 0.628, 8.253], [2.889, 5.972, 6.313], [6.051, 10.086, 6.132], [2.85, 7.245, 11.441], [0.202, 1.95, 10.147], [4.785, 4.361, 5.409], [2.536, 9.192, 14.67], [6.3, 2.037, 11.984], [2.02, 10.512, 13.956], [0.682, 0.686, 9.173], [9.567, 6.902, 5.765], [1.971, 3.826, 10.371], [6.596, 0.394, 12.007], [7.986, 6.176, 11.18], [9.976, 4.324, 5.733], [4.895, 9.647, 8.453], [7.15, 6.618, 8.366], [6.222, 2.207, 5.572], [2.482, 6.42, 15.986], [1.446, 7.224, 10.485], [7.487, 4.775, 5.299], [0.604, 3.731, 7.857], [3.409, 4.463, 6.292], [5.507, 8.925, 7.135], [6.265, 3.812, 5.858], [5.089, 5.004, 11.302], [2.233, 1.538, 14.519], [0.049, 7.833, 8.154], [9.232, 9.016, 15.36], [2.859, 7.511, 6.753], [3.397, 3.915, 16.203], [9.984, 9.557, 6.154], [7.643, 3.789, 13.203], [9.77, 0.587, 6.646], [8.598, 4.352, 23.034], [1.606, 9.603, 23.041], [6.849, 11.016, 23.52], [3.349, 1.957, 25.049], [-0.171, 10.853, 21.396], [4.803, 10.171, 17.399], [1.661, 4.248, 20.814], [5.1, 3.104, 24.622], [1.256, 5.501, 19.219], [6.499, 1.251, 17.456], [3.354, 9.648, 25.0], [1.543, 9.504, 20.818], [8.43, 7.959, 19.738], [1.602, 6.881, 23.232], [6.852, 7.207, 25.044], [-0.176, 5.627, 21.386], [6.85, 5.766, 23.518], [1.601, 4.353, 23.037], [8.831, 5.33, 19.245], [5.104, 4.35, 23.036], [3.35, 11.016, 23.523], [5.466, 7.785, 19.903], [8.6, 9.6, 23.038], [5.021, 4.382, 20.798], [-0.148, 7.207, 25.046], [5.099, 1.629, 23.234], [6.851, 1.958, 25.044], [8.78, 10.758, 19.312], [8.684, 4.296, 20.962], [6.479, 8.3, 14.298], [8.6, 3.104, 24.62], [3.352, 4.398, 24.994], [10.02, 6.814, 17.483], [1.603, 8.352, 24.624], [1.601, 1.63, 23.233], [-0.15, 1.958, 25.047], [3.353, 7.205, 25.045], [10.138, 2.703, 17.921], [-0.048, 3.115, 21.034], [3.361, 5.594, 21.229], [-0.149, 11.017, 23.522], [3.351, 5.766, 23.518], [8.751, 9.524, 20.92], [3.553, 8.558, 17.429], [3.432, 1.655, 19.818], [9.912, 4.762, 17.593], [6.848, 5.18, 21.349], [3.319, 10.801, 21.393], [1.888, 2.908, 19.248], [5.102, 8.353, 24.62], [1.601, 3.103, 24.622], [-0.15, 9.649, 24.998], [4.927, 9.294, 20.996], [1.258, 8.242, 19.068], [6.875, 10.453, 21.269], [8.601, 1.628, 23.232], [10.257, 6.972, 19.706], [5.099, 9.601, 23.035], [6.884, 1.224, 19.374], [3.161, 8.33, 20.915], [5.102, 6.878, 23.23], [6.416, 8.881, 17.203], [6.848, 9.649, 24.994], [4.83, 10.249, 15.48], [6.851, 4.4, 24.996], [3.375, 3.116, 21.222], [-0.152, 4.4, 24.993], [-0.149, 5.768, 23.519], [8.602, 8.353, 24.623], [8.602, 6.88, 23.232], [-0.067, 8.328, 21.237], [-0.192, 1.688, 19.636], [7.059, 10.349, 15.197], [1.214, 8.283, 16.701], [0.295, 5.791, 12.555], [5.072, 5.199, 18.914], [5.411, 2.617, 19.837], [8.074, 6.938, 14.919], [5.578, 3.84, 16.778], [0.012, 3.294, 12.722], [4.494, 7.882, 15.222], [5.032, 10.569, 19.476], [2.26, 7.064, 12.876], [0.67, 10.517, 16.358], [6.022, 6.062, 16.199], [3.323, 6.88, 19.157], [3.599, 8.654, 11.086], [2.148, 4.612, 13.941], [8.156, 2.649, 20.016], [1.788, 2.066, 16.873], [9.088, 1.184, 15.237], [9.874, 5.639, 14.458], [2.298, 2.886, 12.625], [6.438, 5.808, 11.575], [8.807, 2.725, 11.439], [9.325, 3.418, 14.793], [5.217, 10.179, 12.496], [6.837, 6.951, 18.364], [7.87, 0.284, 12.906], [0.398, 10.385, 13.731], [1.519, 10.978, 19.406], [8.297, 4.507, 16.529]]}, "notes_on_the_results": {"known_limit": "Where our DFT code holds a lanthanide's 4f shell in the core, it uses pslibrary's PAW files with an added f projector. That projector was set by agreement with VASP, so a repeat in VASP isn't wholly independent. "}, "run_times": ["melt and quench of 2 cells with the learned potential PET-MAD, 64 runs (174 atoms): 4,081 to 6,000 s each on 4 vCPUs (AMD EPYC).", "r²SCAN relaxation in our DFT code, 128 runs (174 atoms): 169 to 997 s each on 16 vCPUs (AMD EPYC, Intel Xeon).", "HSE06 single point in our DFT code, 4 runs (174 atoms): 548 to 1,548 s each on 16 vCPUs (AMD EPYC, Intel Xeon)."]}